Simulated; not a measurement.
{"formula": "Rb3Tl3SrBr8", "space_group": "R-3m", "property": "spin–orbit splittings at the band edges", "method": {"name": "r²SCAN with spin–orbit coupling", "program": "dft", "known_error": "In our tests on 11 semiconductors with no atom heavier than tellurium, r²SCAN's split-off energies were typically 5% under the measured ones (in Carrier and Wei, arXiv:cond-mat/0403409), while its gaps are usually too narrow, and its spin splittings have had only one test against measurement (Sakano et al., arXiv:1205.3005)."}, "notes": ["The bands, and so the gap, were made self-consistent with spin–orbit coupling, with no atom moved.", "The crystal has an inversion, which with time reversal keeps every level twofold, so no band's spins are split.", "Coordinates of k are in the reciprocal axes of the conventional cell.", "The remaining notes are on the crystal's structure and ground state.", "Without spin–orbit coupling, the gap in r²SCAN+rVV10 of a halide of Tl or Pb is typically about 10% too narrow.", "With spin–orbit coupling a gap in r²SCAN+rVV10 is usually too narrow, so it needn't be nearer the real one than the gap without."], "values": {"r²SCAN_gap_without_the_coupling_eV": 4.01, "r²SCAN_gap_with_the_coupling_eV": 3.75, "valence_top_at": "zone-boundary point k = (0.5, 0, 0.5)", "conduction_bottom_at": "zone-boundary point k = (0, 0, 1.5)", "valence_spin_splitting_meV": 0, "valence_spin_splitting_coefficient_α_eV_Å": 0, "conduction_spin_splitting_meV": 0, "conduction_spin_splitting_coefficient_α_eV_Å": 0}, "structure": {"cell": {"a": 9.384, "c": 23.75}, "sites": [["Rb", "9d", 0.5, 0, 0.5], ["Tl", "9e", 0.5, 0, 0], ["Sr", "3a", 0, 0, 0], ["Br", "6c", 0, 0, 0.2522], ["Br", "18h", 0.1531, 0.8469, 0.0741]], "relaxed_in": "r²SCAN+rVV10", "starting_structure": "a calculated one from the Alexandria database"}, "ground_state": {"method": "r²SCAN+rVV10", "program": "dft", "energy_above_hull_meV_per_atom": 40, "magnetic_order": "none"}, "notes_on_the_results": {"notes": ["Without the coupling, the valence edge at the zone-boundary point k = (0.5, 0, 0.5) has three levels within 187 meV. With it, the second pair of levels there lies 37 meV lower than the first, and the third 200 meV lower. The closest fit to one threefold level has a split-off energy of 48 meV. That doesn't count as a value, since unrelated levels can fit so small an energy by chance.", "Without the coupling, the conduction edge isn't a threefold level that lies clear of the other bands, so it gets no split-off energy."]}, "run_times": {"this_property": ["r²SCAN single point, 2 runs (15 atoms): 10 s (16 k-points) and 20 s (4×4×4 k-mesh) on 4 vCPUs (Intel Xeon).", "r²SCAN single point with band energies, 2 runs (15 atoms, 16 k-points, bands at 26 k-points): 6 to 8 s each on 16 vCPUs (AMD EPYC).", "r²SCAN+SOC single point with band energies (15 atoms, 16 k-points, with a search for the band edges over many further k-points): 10 s on 16 vCPUs (AMD EPYC).", "Together these used 8.4 vCPU-minutes."]}}